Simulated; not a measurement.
{"formula": "BaW2TeO9", "space_group": "P2_1", "property": "point defect", "of": {"defect": "N on O's site", "site": ["O", "2a", 0.2074, 0.6779, 0.0564]}, "method": {"name": "HSE06 supercell at one k-point, with the atoms held where r²SCAN left them after a search in PBEsol, and corrected for its size", "program": "VASP 6.6.1, with our DFT code for the band gap and the permittivities, and pydefect 0.10.1 for the correction"}, "notes": ["Only the nearest neighbours are listed, so longer bonds may be left out.", "In such a compound of W, HSE06's gap may be too wide as well as too narrow, and the levels' depths err with it.", "The remaining notes are on the crystal's structure and ground state.", "A real form can lie above another if it is made at high pressure or temperature. DFT can also misrank two forms, as r²SCAN puts rutile above anatase, and hcp Co above bcc.", "In a wide-gap oxide of Ti, V, Nb, Ta, Mo or W, the gap in r²SCAN is typically 0 to 15% below the measured edge of absorption, by our tests."], "caution": "Some of these results are doubtful; see the notes after them.", "values": {"host_band_gap_eV": 4.61, "stable_charges": null, "transition_levels": [{"charges": "+3/-1", "above_valence_band_eV": null, "below_conduction_band_eV": null}]}, "structure": {"cell": {"a": 5.518, "b": 7.471, "c": 8.914, "beta": 90.38}, "sites": [["Ba", "2a", 0.2339, 0, 0.4372], ["W", "2a", 0.2797, 0.5201, 0.2638], ["W", "2a", 0.2777, 0.6985, 0.8243], ["Te", "2a", 0.1231, 0.2588, 0.9134], ["O", "2a", 0.0117, 0.144, 0.7037], ["O", "2a", 0.0399, 0.4813, 0.8289], ["O", "2a", 0.0494, 0.3413, 0.1254], ["O", "2a", 0.2074, 0.6779, 0.0564], ["O", "2a", 0.2123, 0.7195, 0.6314], ["O", "2a", 0.2692, 0.3719, 0.416], ["O", "2a", 0.4668, 0.9047, 0.8562], ["O", "2a", 0.4826, 0.0463, 0.1712], ["O", "2a", 0.478, 0.6844, 0.3334]], "relaxed_in": "r²SCAN", "starting_structure": "a measured one from the Crystallography Open Database"}, "ground_state": {"method": "r²SCAN", "program": "our DFT code", "energy_above_hull_meV_per_atom": 8, "magnetic_order": "none"}, "notes_on_the_results": {"notes": ["Charges from +3 to −1 were calculated, in a supercell of 104 atoms whose images lie 11.6 Å apart. There, at one mean-value k-point, away from Γ, VASP relaxed 17 defect structures with PBEsol, and then, with r²SCAN, the best at each charge that the defect held. A relaxation stops, often at its first step in the second functional, once it is predicted to gain under 4 meV more in the first or 8 meV in the second, and that gain is counted. One that runs out of steps may have up to 50 meV left. The size correction (after Kumagai and Oba) uses a static permittivity of 13 to 23 by axis. Of three sites it is on the one that is lowest at a charge of −1, by 0.32 and 0.51 eV in PBEsol. Its other charges were started only there, and on another site its levels may differ. Of the nine sites that O has, only three were calculated.", "VASP then ran HSE06 on five of the defect's structures and on the perfect cell, with the atoms held. Those are the states that were stable in r²SCAN or might become so, and the hybrid hasn't tested any other charge. The valence-band top is the perfect cell's highest level, moved by r²SCAN's step from its k-point to the true top, and the gap of 4.6 eV is HSE06's by our DFT code. These values leave out spin–orbit coupling, which narrows the ground state's gap by 0.08 eV.", "The study in r²SCAN has these doubts. The closed shell at a charge of +1 came out unstable beside a stable open one, from whose structure it wasn't started. So a lower form or spin of it may have been missed, and its energy and levels aren't settled. The hybrid ran only on its structures, so a level beside a charge of +1 isn't settled here either.", "As the Fermi level rises through the gap, the defect's charge seems to go from +3 to −1. (+3/−1) isn't settled, and came out 1.89 eV above the valence-band top and 2.72 eV below the conduction-band bottom. It takes more than one electron at once (negative U), and there the charge +2 lies 1.02 eV higher, +1 lies 0.34 eV higher and 0 lies 0.19 eV higher.", "Counting from the valence-band top, the study from r²SCAN's energies, in the same gap, has (+3/0) at 1.76 eV; (0/−1) at 1.77 eV. Not all of that study's levels are settled.", "At a charge of −1, it has 1 Te at 1.95 Å and 2 W at 2.00 to 2.15 Å, where O had 1 Te at 1.94 Å and 2 W at 2.11 to 2.23 Å. At a charge of +3, it has 2 O at 1.40 to 1.46 Å and 1 W at 2.02 Å, where O had 1 Te at 1.94 Å and 2 W at 2.11 to 2.23 Å (of which 1 W is now 2.45 Å away and 1 Te is now 3.65 Å away), and lies 1.2 Å off the site, and one Te atom has moved 1.0 Å away from the defect's site.", "At a charge of +3, HSE06 leaves a force of 0.8 eV/Å, net of any in the perfect cell, on an atom, so that state might gain up to some tenths of an eV by relaxing.", "The remaining notes are on the crystal's structure and ground state.", "The crystal lies 8 meV per atom above another structure of this formula, in space group Pnma."], "on_the_method": {"known_error": "Only two deep acceptors' levels were checked, which were 0.06 and 0.13 eV deeper than measured."}}, "run_times": {"this_property": ["Our DFT code, HSE06 single point with band energies (26 atoms, 16 k-points, bands at 5 k-points): 3.2 min on 16 vCPUs (AMD EPYC).", "Our DFT code, r²SCAN single point with band energies (26 atoms, 48 k-points, bands at 4 k-points): 15 s on 16 vCPUs (AMD EPYC).", "Our DFT code, r²SCAN DFPT Γ-point phonons, permittivity and Born charges with their ground state (26 atoms, 24 k-points, further k-points of its own for the field's response): 88 s on 16 vCPUs (AMD EPYC).", "pydefect, finite-size charge corrections, 22 runs: 2 to 3 s each on 4 vCPUs (AMD EPYC), summing to 52 s.", "Its runs, timed or not, include those on the perfect crystal, and the semilocal search for the defect's structures."]}}